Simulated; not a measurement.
{"formula": "K2PbO2", "space_group": "P-1", "property": "electronic permittivity and Born charges", "method": {"name": "HSE06 perturbation theory, with the ions held, on the structure from r²SCAN", "program": "dft", "known_error": "In our tests of HSE06 on 19 crystals without moments, the electronic permittivity was typically 2% from the measured one, and at worst 35% too low."}, "notes": ["The indices and the reflectance, at normal incidence, hold well below the gap and above the vibrations, and the polarisability is by Clausius and Mossotti's relation. A single permittivity is a mean over directions, and the single index and the reflectance follow from the mean electronic permittivity. The principal indices are listed lowest first, and the birefringence is their spread.", "Tensors have x along a and y in the plane of a and b, and a Born tensor is that of the atom at its site's listed position, with a row for each direction of the field. An element's sites are numbered in the structure's order.", "The structure's stability wasn't tested in HSE06.", "The values leave out spin–orbit coupling.", "The remaining notes are on the crystal's structure and ground state.", "The gap in r²SCAN is typically 20 to 30% too narrow, by our tests."], "caution": "Some of these results are doubtful; see the notes after them.", "structure": {"cell": {"a": 7.316, "b": 7.525, "c": 9.96, "alpha": 84.86, "beta": 70.05, "gamma": 61.23}, "sites": [["K", "2i", 0.0669, 0.452, 0.1681], ["K", "2i", 0.0793, 0.9269, 0.1736], ["K", "2i", 0.2342, 0.2736, 0.4949], ["K", "2i", 0.3956, 0.568, 0.8617], ["Pb", "2i", 0.2975, 0.7163, 0.475], ["Pb", "2i", 0.3992, 0.0598, 0.8668], ["O", "2i", 0.0568, 0.2176, 0.9857], ["O", "2i", 0.191, 0.5984, 0.3489], ["O", "2i", 0.3369, 0.4801, 0.6306], ["O", "2i", 0.4983, 0.7992, 0.0072]], "relaxed_in": "r²SCAN", "starting_structure": "a calculated one from the Materials Project"}, "values": {"electronic_permittivity": 3.38, "refractive_index": 1.84, "principal_refractive_indices": [1.801, 1.813, 1.901], "birefringence": 0.1, "reflectance_below_the_gap": 0.087, "electronic_polarisability_Å3_per_formula_unit": 11.9, "electronic_permittivity_tensor": [[3.42, -0.13, 0.11], [-0.13, 3.35, -0.11], [0.11, -0.11, 3.37]], "born_charges_e": [{"site": "K1", "mean": 1.19, "tensor": [[1.14, -0.12, 0.03], [-0.07, 1.23, 0.16], [0.04, 0.15, 1.2]]}, {"site": "K2", "mean": 1.17, "tensor": [[1.36, 0.01, 0.01], [-0.01, 0.99, -0.14], [-0.01, -0.18, 1.16]]}, {"site": "K3", "mean": 1.16, "tensor": [[1.39, 0.17, -0.07], [0.15, 1.11, -0.03], [0.01, -0.03, 0.97]]}, {"site": "K4", "mean": 1.22, "tensor": [[1.14, 0.08, 0], [0.06, 1.22, 0.12], [-0.01, 0.14, 1.3]]}, {"site": "Pb1", "mean": 1.67, "tensor": [[1.76, -0.39, 0.36], [-0.41, 1.95, -0.32], [0.37, -0.37, 1.31]]}, {"site": "Pb2", "mean": 1.66, "tensor": [[1.84, -0.53, 0.22], [-0.58, 1.42, -0.33], [0.3, -0.26, 1.73]]}, {"site": "O1", "mean": -1.94, "tensor": [[-2.38, 0.61, 0.66], [0.49, -1.66, -0.37], [0.3, -0.23, -1.78]]}, {"site": "O2", "mean": -1.97, "tensor": [[-2.49, -0.5, -0.65], [-0.07, -1.62, -0.02], [-0.6, -0.33, -1.81]]}, {"site": "O3", "mean": -2.11, "tensor": [[-1.79, 0.79, 0.33], [0.44, -2.6, 0.35], [0.17, 0.75, -1.93]]}, {"site": "O4", "mean": -2.05, "tensor": [[-1.96, -0.12, -0.89], [0, -2.04, 0.58], [-0.56, 0.35, -2.14]]}]}, "ground_state": {"method": "r²SCAN", "program": "dft", "energy_above_hull_meV_per_atom": 0, "magnetic_order": "none"}, "notes_on_the_results": {"notes": ["Those differ slightly, which adds to the error of any difference between the runs, and can by itself fail a check.", "The field's k-mesh was a little too coarse. So HSE06's response is corrected by two thirds of the change that r²SCAN shows from that mesh to a converged one, since HSE06's electronic permittivity changed by about that share in our tests. Uncorrected, the mean electronic permittivity is 3.35."]}, "run_times": {"this_property": ["HSE06 single point (20 atoms, 12 k-points): 21 s on 16 vCPUs (AMD EPYC).", "HSE06 DFPT permittivity and Born charges with their ground state (20 atoms, 12 k-points): 10 min on 32 vCPUs (Intel Xeon).", "r²SCAN DFPT permittivity and Born charges with their ground state (20 atoms, 12 k-points): 96 s on 16 vCPUs (AMD EPYC).", "r²SCAN DFPT permittivity and Born charges with their ground state (20 atoms, 32 k-points, further k-points of its own for the field's response): 22 s on 16 vCPUs (AMD EPYC).", "Together these used 5.9 vCPU-hours."]}}